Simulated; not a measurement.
{"formula": "PdPt2Cu9", "space_group": "P4/mmm", "property": "plasma frequency and Fermi velocity", "method": {"name": "r²SCAN", "program": "The DFT code and BoltzTraP2 26.3.1", "known_error": "In our tests on 28 metals, its plasma frequencies missed the measured ones by 13% in the median and were mostly too high, most of all in the magnets Fe and FeSn, at 1.7 and 2.6 times the measured."}, "notes": ["BoltzTraP2 interpolated the bands from 355 irreducible k-points. The sums over the Fermi surface are at 300 K, without spin–orbit coupling. The plasma frequency is Drude's, unscreened. All electrons are taken to have one mean free path λ, which isn't calculated. Correlations that make electrons heavier are left out."], "values": {"plasma_frequency_eV": 6.47, "rms_fermi_velocity_1e5_m_per_s": 7.12, "resistivity_times_mean_free_path_1e-16_ohm_m2": 9.33, "lowest_plasma_frequency_eV": 6.41, "highest_plasma_frequency_eV": 6.5, "resistivity_times_mean_free_path_along_best_axis_1e-16_ohm_m2": 9.28, "resistivity_times_mean_free_path_along_worst_axis_1e-16_ohm_m2": 9.36}, "structure": {"cell": {"a": 3.681, "c": 11.034}, "sites": [["Pd", "1a", 0, 0, 0], ["Pt", "2g", 0, 0, 0.333], ["Cu", "1c", 0.5, 0.5, 0], ["Cu", "2e", 0, 0.5, 0.5], ["Cu", "2h", 0.5, 0.5, 0.3326], ["Cu", "4i", 0, 0.5, 0.1662]], "relaxed_in": "r²SCAN", "starting_structure": "a calculated one from the Alexandria database"}, "ground_state": {"method": "r²SCAN", "program": "dft", "energy_above_hull_meV_per_atom": 2, "magnetic_order": "none"}, "notes_on_the_results": {"notes": ["The plasma frequency is 6.50 eV in the ab plane and 6.41 along c, with a root mean square of 6.47. On their own k-mesh, these sums have 0.39 states per eV and atom at the Fermi level.", "The resistivity times λ is 9.36 × 10⁻¹⁶ Ω m² in the ab plane and 9.28 along c, with a harmonic mean of 9.33."]}, "run_times": {"this_property": ["r²SCAN single point with band energies (12 atoms, 288 k-points, bands at 60 k-points): 25 s on 4 vCPUs (AMD EPYC).", "r²SCAN single point with band energies, 4 runs (12 atoms, 288 k-points): from 11 s (bands at 140 k-points) to 23 s (bands at 320 k-points) on 16 vCPUs (AMD EPYC), summing to 75 s.", "BoltzTraP2, band interpolation and Boltzmann transport, 3 runs (12 atoms): from 14 s (9 bands, 140 irreducible k-points) to 18 s (8 bands, 60 irreducible k-points) on 4 vCPUs (AMD EPYC), summing to 48 s.", "Together these used 25 vCPU-minutes."]}}